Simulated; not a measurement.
{"formula": "Ti3Fe2", "space_group": "P4/mmm", "property": "relaxed structure and formation energy", "method": {"name": "r²SCAN", "program": "dft", "known_error": "On alloys and other crystals with few anions or none in our tests, it missed measured formation enthalpies by 0.05 eV per atom and volumes by 1.5% on average. Its competing phases and elements may have used any of our builds. Put on one zero, their energies agreed within 0.13 meV per atom in nine of ten, but about one magnetic run in fifty ended in another state."}, "notes": ["A learned potential took the relaxation's first steps, and DFT finished it. No distortion of lower symmetry was looked for, except any that an order of spins or orbitals brings, so the crystal may be unstable against one.", "The hull is built from a list of measured and predicted phases of these elements, in the same method. Most of those were relaxed by a learned potential and then loosely by DFT, which in a few left the potential's cell as it was.", "In our tests the cohesive energies of 22 transition metals missed by 0.4 eV per atom on average, and a compound carries its elements' errors in proportion.", "The states at the Fermi level are averaged over about 0.1 eV.", "A label such as Ti1 counts that element's sites, in the structure's order.", "The formation energy is relative to ω-Ti (lower in r²SCAN than its usual form) and ferromagnetic bcc Fe.", "Our list of phases has no other structure of this formula, so none was compared.", "r²SCAN puts the magnetic metals Cr, Fe and Co too low in energy beside many of their compounds, so one that has been made can seem unstable, most of all where that element is among its competing phases. In our tests, the formation energies of CoSb, Co₂P, Zr₂Co, HfCo₂, FeGe, FeSi and Cr₃Si lay about 0.1 to 0.2 eV per atom above measured ones, but those of Pt's alloys with Cr or Fe (CrPt₃, FePt, FePt₃ and Fe₃Pt) lay about as far below."], "values": {"formation_energy_eV_per_atom": -0.157, "energy_above_hull_meV_per_atom": 26, "cohesive_energy_eV_per_atom": 4.83, "band_gap_eV": 0.0, "states_at_fermi_level_per_eV_per_atom": 0.51, "unenhanced_sommerfeld_coefficient_mJ_per_K2_per_mol_of_atoms": 1.2, "density_g_per_cm3": 6.26, "volume_Å3_per_atom": 13.53, "magnetic_order": "none", "dimensions_of_bonding": 3, "is_polar": false, "nearest_neighbours_Å": {"Ti–Fe": 2.55, "Ti–Ti": 2.84}, "neighbours": {"Ti1": "8 Fe at 2.55 Å and 6 Ti (2 at 2.94 and 4 at 2.95 Å)", "Ti2": "12 Ti (8 at 2.84 and 4 at 2.95 Å) [cuboctahedron]", "Ti3": "8 Fe at 2.55 Å and 6 Ti (1 at 2.93, 1 at 2.94 and 4 at 2.95 Å)", "Ti4": "4 Fe at 2.55 Å and 9 Ti (4 at 2.84, 1 at 2.93 and 4 at 2.95 Å)", "Fe1": "8 Ti at 2.55 Å and 6 Fe (1 at 2.93, 1 at 2.94 and 4 at 2.95 Å)", "Fe2": "8 Ti at 2.55 Å and 5 Fe (1 at 2.94 and 4 at 2.95 Å)"}, "lowest_mixture_of_other_formulas": [{"formula": "TiFe", "space_group": "Pm-3m", "share_of_atoms": 0.8, "formation_energy_eV_per_atom": -0.228, "structure_is_from": "the Materials Project"}, {"formula": "Ti", "share_of_atoms": 0.2}], "energy_above_that_mixture_meV_per_atom": 26}, "structure": {"cell": {"a": 2.947, "c": 15.582}, "sites": [["Ti", "1a", 0, 0, 0], ["Ti", "1d", 0.5, 0.5, 0.5], ["Ti", "2g", 0, 0, 0.1885], ["Ti", "2g", 0, 0, 0.3766], ["Fe", "2h", 0.5, 0.5, 0.0941], ["Fe", "2h", 0.5, 0.5, 0.2825]], "relaxed_in": "r²SCAN", "before_relaxation": {"source": "a calculated one from the Alexandria database", "space_group": "P4/mmm", "cell": {"a": 2.958, "c": 15.645}, "sites": [["Ti", "1a", 0, 0, 0], ["Ti", "1d", 0.5, 0.5, 0.5], ["Ti", "2g", 0, 0, 0.1891], ["Ti", "2g", 0, 0, 0.3776], ["Fe", "2h", 0.5, 0.5, 0.0944], ["Fe", "2h", 0.5, 0.5, 0.2833]]}}, "notes_on_the_results": {"notes": ["The relaxed crystal is itself among the listed phases, one from Alexandria.", "No lower state came from starting with parallel or opposed spins."]}, "run_times": {"relaxation_and_ground_state": ["The learned potential PET-OMat, first guess at the structure, which DFT may not use (10 atoms): 11 s on 4 vCPUs (AMD EPYC).", "r²SCAN single point, 20 runs (10 atoms): from 10 s (400 k-points, light settings) to 57 s (507 k-points, spin-polarised, light settings) on 4 vCPUs (AMD EPYC), summing to 9.5 min.", "r²SCAN single point, 12 runs (20 atoms, spin-polarised): from 14 s (200 k-points, light settings) to 53 s (324 k-points) on 16 vCPUs (AMD EPYC), summing to 5.5 min.", "r²SCAN relaxation, 7 runs: from 10 s (10 atoms, 324 k-points, 5 steps) to 82 s (20 atoms, 144 k-points, spin-polarised, 8 steps) on 16 vCPUs (AMD EPYC), summing to 5.8 min.", "r²SCAN single point, 3 runs (10 atoms, spin-polarised, light settings): from 57 s (324 k-points) to 86 s (392 k-points) on 4 vCPUs (AMD EPYC), summing to 3.5 min.", "r²SCAN single point (20 atoms, 196 k-points, spin-polarised, light settings): 3.4 min on 16 vCPUs (AMD EPYC).", "r²SCAN single point with band energies (10 atoms, 507 k-points, bands at 169 k-points): 10 s on 16 vCPUs (AMD EPYC).", "Together these used 4.9 vCPU-hours."]}}